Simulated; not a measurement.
{"material": "amorphous Ca₇₀Zr₂₀Mg₁₀", "nominal_atomic_percent": {"Ca": 70.0, "Mg": 10.0, "Zr": 20.0}, "how_its_cells_were_made": "The learned potential PET-MAD-S 1.6 cooled 6 melts of about 100 atoms (starting temperature 1700 to 2000 K) at 18 to 22 K/ps, with its pressure corrected to DFT's, to 45% of their starting temperature, and then to 300 K in a few ps. VASP, in r²SCAN at one k-point, without spin, then relaxed each glass's atoms and volume at 0 K. So fast a quench leaves more disorder than a real glass has, and the composition may really crystallise or unmix.", "caution": "Some of these results are doubtful; see the notes after them.", "cell": "Number 2 of 6. One cell's values scatter about the glass's.", "atoms_in_the_cell": {"Ca": 70, "Mg": 10, "Zr": 20}, "structure": {"method": "A learned potential's quench, relaxed in r²SCAN by VASP.", "cubic_cell_side_angstrom": 15.444, "positions_angstrom": {"Ca": [[1.05, 12.22, 14.63], [4.53, 6.44, 6.07], [8.94, 5.95, 1.68], [6.51, 9.08, 7.9], [14.65, 4.0, 5.13], [11.62, 6.45, 14.6], [10.92, 13.72, 13.01], [10.3, 0.2, 0.85], [13.82, 6.59, 2.37], [4.37, 12.15, 7.98], [14.73, 3.33, 10.74], [8.96, 2.13, 3.44], [14.76, 7.05, 11.57], [6.08, 5.87, 9.66], [7.61, 12.02, 12.08], [10.99, 9.99, 13.33], [5.3, 2.49, 8.0], [8.13, 5.85, 12.94], [12.93, 12.57, 0.69], [0.63, 14.88, 11.63], [14.35, 9.18, 14.71], [0.22, 9.84, 2.71], [5.95, 4.51, 3.24], [11.97, 3.31, 1.48], [12.52, 9.29, 9.44], [11.16, 9.23, 1.83], [5.36, 11.89, 14.9], [3.17, 12.3, 2.33], [3.3, 11.96, 11.58], [8.91, 8.96, 10.62], [13.74, 0.56, 14.38], [7.55, 2.97, 0.03], [2.85, 5.75, 11.81], [11.67, 3.02, 7.88], [11.45, 5.55, 11.06], [12.62, 0.34, 10.64], [3.79, 2.53, 1.1], [1.57, 2.62, 13.48], [0.6, 10.72, 8.97], [2.99, 8.25, 9.12], [8.58, 3.12, 10.04], [7.87, 4.25, 6.31], [7.62, 15.42, 13.39], [0.64, 7.76, 5.98], [6.18, 15.02, 1.64], [5.4, 8.5, 2.67], [13.73, 6.01, 8.08], [12.4, 8.6, 5.52], [3.85, 15.1, 13.8], [2.92, 9.07, 15.36], [5.34, 2.93, 12.24], [13.97, 11.87, 11.78], [9.07, 15.04, 9.74], [2.87, 2.95, 4.95], [11.13, 5.04, 4.73], [0.84, 6.06, 14.88], [1.93, 4.6, 8.27], [9.11, 12.37, 0.71], [5.25, 14.92, 10.25], [2.31, 6.24, 2.87], [7.75, 9.01, 15.15], [10.66, 2.54, 13.21], [0.09, 3.07, 1.66], [1.2, 15.26, 0.94], [15.41, 1.12, 7.62], [9.87, 6.73, 7.97], [5.28, 8.78, 12.16], [3.29, 10.22, 5.3], [8.41, 8.19, 4.75], [4.97, 5.89, 15.11]], "Mg": [[1.88, 14.01, 8.85], [6.67, 11.56, 2.77], [11.01, 12.29, 9.71], [1.56, 9.25, 12.34], [3.16, 15.44, 3.55], [9.19, 1.01, 6.51], [11.9, 15.2, 7.55], [13.8, 4.03, 13.89], [2.59, 1.72, 10.08], [7.8, 12.08, 8.79]], "Zr": [[3.67, 15.39, 6.63], [15.14, 11.47, 5.81], [13.42, 0.07, 2.51], [14.23, 13.36, 8.45], [6.71, 14.56, 7.07], [9.86, 13.31, 6.52], [0.22, 0.7, 4.21], [1.53, 13.74, 5.73], [13.78, 14.21, 5.49], [9.7, 11.46, 4.17], [9.8, 10.35, 7.15], [11.19, 14.05, 3.74], [12.41, 11.72, 7.0], [5.15, 13.46, 4.87], [5.9, 0.96, 4.83], [8.12, 14.29, 4.39], [7.35, 11.59, 5.75], [12.81, 11.55, 4.03], [12.12, 1.36, 4.78], [15.34, 13.23, 3.22]]}}, "density": {"method": "The volume that VASP's r²SCAN gave after the learned potential's quench.", "known_error": "Against 31 measured amorphous metals it was 3% high on average, and its root-mean-square error in a change was 9%.", "g_per_cm3": 2.2}, "resistivity": {"method": "Calculated by the Kubo–Greenwood formula, in r²SCAN without spin, by our plane-wave PAW DFT code, at 500 eV on a shifted 3×3×3 mesh. The formula's delta function is broadened to a half-width of 0.1 eV at 1/e of its height. The conductivity is averaged over the axes. The structure is VASP's relaxed one, with no thermal motion, so the temperature enters only by the Fermi function. Spin–orbit coupling, localisation beyond the cell, and a real sample's impurities, voids and surfaces are left out.", "known_error": "It narrowly missed our bar on 93 measured amorphous metals with under 40% of Mn, Fe and Co. It was about 10% low on average, and the root-mean-square error of the logarithm was 26% (32% among films), against 53% for one constant. By a split made afterwards, the 71 that are based on transition metals give 21% against 28%, with 83% of clearly different pairs in the right order, where our bar is 85%. All ten that measure over 300 µΩ cm came out at 0.4 to 0.7 of that. Only one of the 93 held nitrogen, and none was a boride or phosphide of an early transition metal.", "at_300_k_microohm_cm": 108.0, "at_other_broadenings_microohm_cm": {"0.05 eV": 108.0, "0.2 eV": 118.0, "0.4 eV": 154.0}, "notes_on_the_results": {"cautions": ["Among the checked alloys that were calculated at 100 to 200 µΩ cm, one constant did as well as this method (22%), so a small difference from another such alloy may not be real."]}}, "density_of_states": {"method": "Our sums over the same levels, in r²SCAN without spin, by our plane-wave PAW DFT code, each broadened by exp(−x²/s²) with s = 0.15 eV, and counting both spins.", "known_error": "It wasn't checked against measurements. A measured Sommerfeld coefficient is larger than the bare one, by the electrons' coupling to vibrations and spins.", "at_the_fermi_level_per_ev_and_atom": 1.2}, "notes_on_the_results": {"caution": ["Some or all of this alloy's cells have partly unmixed, into domains about as wide as a cell. So the values can depend on the cell's size, and needn't be a uniform glass's."]}, "run_times": ["r²SCAN ground state and Kubo–Greenwood sums in our DFT code (100 atoms): 647 s on 16 vCPUs (AMD EPYC)."]}